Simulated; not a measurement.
{"material": "amorphous Mg₀.₆Lu₀.₄O₁.₀₃N₀.₁₁ on Ge", "family": "amorphous insulators on silicon, germanium and other cubic channels", "design": {"channel": "Ge", "host": "Mg", "guest": "Lu", "share": 0.4, "nitrogen": 0.1}, "what": "one cell of amorphous Mg₀.₆Lu₀.₄O₁.₀₃N₀.₁₁", "formula": "Lu22Mg33N6O57", "method": "Quenched from the melt with the learned potential PET-MAD, which also gave the vibrations, and relaxed with its cell in r²SCAN (our DFT code). The gap with vibrations is from one snapshot, so its difference from the gap at rest is noisy. A gap is at Γ. It passes over one filled level for every 20 anions, and up to as many empty ones that are spread over fewer than ten atoms. The optical permittivity is from r²SCAN in VASP.", "check_against_measurements": {"summary": "This method failed its check, against internal photoemission from one group on 12 channels and photoemission from seven groups on silicon. Between channels, a change in the insulator's conduction edge over the channel's valence edge was 0.68 eV off (root mean square), where 0.5 was allowed and predicting no change gives 0.70. A change of insulator was 0.69 eV off for electrons, against 0.64, and 0.87 for holes, against 0.92. Without silica, both were about twice as far off as predicting no change. Against internal photoemission, the conduction edges of insulators other than silica lay 0.5 eV too low on silicon, on average, and 0.5 eV too high on germanium. Barriers for holes were 0.7 eV too high on average, and Al₂O₃'s and HfO₂'s on silicon 0.9 to 2.3 eV too high. Nine of the alloy channels weren't compared, SiGe among them. The channel's gap, which the barrier for electrons subtracts, is unchecked, as are the density, the permittivity and the bonds.", "properties": {}}, "caveats": ["By our own rule, a cell is partly crystallised if its cations' strongest Bragg peak is over half a perfect crystal's. Glassy ones have 0.15 to 0.4 of it, and some lie between.", "The hybrid's gaps of these glasses can miss those of real films by about 2 eV either way. Silica's is 9.9 eV against a measured 8.9 (Afanas'ev and Stesmans, 2000)."], "quench_ps": 14.1, "partly_crystallised": false, "density_g_cm3": 6.312, "optical_permittivity_zz": 3.556, "gap_ev": {"r2scan": 2.643, "hse06": 3.424, "dielectric_dependent_pbe0": 4.392, "dielectric_dependent_pbe0_with_vibrations": 4.271}, "cations": {"Lu": {"anions_around": 6.182, "median_bond_angstrom": 2.251}, "Mg": {"anions_around": 4.606, "median_bond_angstrom": 2.035}}, "largest_force_left_ev_angstrom": 0.059, "structure_from_learned_potential": {"lattice_angstrom": [[11.397, 0.0, 0.0], [0.0, 11.397, 0.0], [0.0, 0.0, 11.397]], "sites_fractional": [["O", 0.5595, 0.3226, 0.5651], ["O", 0.6356, 0.5723, 0.9764], ["O", 0.4714, 0.4955, 0.2772], ["O", 0.9595, 0.4998, 0.3054], ["O", 0.1195, 0.5875, 0.1223], ["O", 0.3178, 0.8844, 0.3456], ["Mg", 0.5979, 0.0626, 0.65], ["Mg", 0.8121, 0.056, 0.5629], ["Mg", 0.6949, 0.5999, 0.693], ["Mg", 0.8603, 0.2374, 0.3119], ["O", 0.0324, 0.0497, 0.365], ["N", 0.6497, 0.0359, 0.4822], ["O", 0.6507, 0.8158, 0.0985], ["O", 0.5486, 0.2814, 0.1269], ["Lu", 0.1941, 0.7816, 0.7963], ["O", 0.0747, 0.1092, 0.6649], ["Mg", 0.0765, 0.3807, 0.2849], ["Lu", 0.7946, 0.9736, 0.0828], ["Mg", 0.9027, 0.7218, 0.5749], ["Mg", 0.7237, 0.4352, 0.9177], ["O", 0.0331, 0.8911, 0.8145], ["Mg", 0.6907, 0.7384, 0.9524], ["Mg", 0.0278, 0.9436, 0.6517], ["Lu", 0.1291, 0.2662, 0.7764], ["Mg", 0.6887, 0.2276, 0.4995], ["Mg", 0.1648, 0.9463, 0.4012], ["Lu", 0.5723, 0.6016, 0.1641], ["O", 0.002, 0.2526, 0.1929], ["O", 0.1137, 0.1417, 0.9339], ["Lu", 0.2943, 0.7518, 0.4916], ["Lu", 0.3836, 0.2554, 0.5589], ["Lu", 0.2475, 0.2011, 0.3235], ["Mg", 0.3398, 0.5394, 0.7215], ["O", 0.9068, 0.7095, 0.0587], ["Mg", 0.8625, 0.2839, 0.6586], ["Mg", 0.9498, 0.2655, 0.0199], ["Lu", 0.4492, 0.0171, 0.4377], ["O", 0.3264, 0.6353, 0.8818], ["N", 0.7295, 0.175, 0.6881], ["O", 0.4092, 0.931, 0.0629], ["Mg", 0.7818, 0.8508, 0.7305], ["O", 0.8237, 0.3816, 0.0444], ["Lu", 0.1616, 0.4647, 0.5401], ["N", 0.2143, 0.5947, 0.4016], ["O", 0.8099, 0.9108, 0.2632], ["Lu", 0.0684, 0.7821, 0.1269], ["Mg", 0.7097, 0.2303, 0.0736], ["O", 0.5139, 0.7741, 0.8988], ["O", 0.1805, 0.4708, 0.746], ["Mg", 0.9251, 0.8911, 0.387], ["Lu", 0.2402, 0.0024, 0.9894], ["Lu", 0.473, 0.8389, 0.716], ["Lu", 0.47, 0.1056, 0.1344], ["O", 0.5922, 0.7298, 0.3106], ["O", 0.7841, 0.4407, 0.7477], ["O", 0.8455, 0.7098, 0.408], ["O", 0.5355, 0.9963, 0.2659], ["Mg", 0.4705, 0.3138, 0.9729], ["O", 0.2017, 0.8181, 0.9954], ["O", 0.5283, 0.5108, 0.7363], ["Lu", 0.2891, 0.5439, 0.2356], ["Mg", 0.6948, 0.1276, 0.8611], ["O", 0.3306, 0.4082, 0.9851], ["O", 0.8556, 0.6801, 0.7433], ["O", 0.4303, 0.0699, 0.622], ["Mg", 0.9366, 0.7609, 0.8862], ["Mg", 0.041, 0.6445, 0.3812], ["Lu", 0.9129, 0.5321, 0.1228], ["Mg", 0.2443, 0.0411, 0.6428], ["O", 0.8738, 0.2058, 0.4886], ["O", 0.9987, 0.9622, 0.0773], ["O", 0.1733, 0.8788, 0.5741], ["O", 0.3971, 0.6779, 0.1402], ["Mg", 0.0414, 0.0808, 0.1964], ["O", 0.6286, 0.0705, 0.0292], ["Lu", 0.7855, 0.5257, 0.389], ["O", 0.0638, 0.8076, 0.3149], ["Mg", 0.6952, 0.0264, 0.3146], ["O", 0.8485, 0.1342, 0.9594], ["O", 0.2458, 0.0944, 0.4772], ["Mg", 0.5171, 0.4906, 0.5594], ["O", 0.6601, 0.5778, 0.5199], ["O", 0.3494, 0.4442, 0.5706], ["O", 0.0097, 0.5893, 0.5618], ["Mg", 0.5575, 0.927, 0.9651], ["O", 0.0744, 0.3687, 0.951], ["Mg", 0.6318, 0.3377, 0.7247], ["O", 0.5565, 0.0095, 0.8091], ["O", 0.1327, 0.311, 0.4338], ["Lu", 0.2169, 0.2724, 0.0479], ["O", 0.2979, 0.9541, 0.8045], ["Mg", 0.0484, 0.1713, 0.5013], ["O", 0.7229, 0.3428, 0.364], ["O", 0.773, 0.137, 0.207], ["N", 0.639, 0.771, 0.6777], ["N", 0.8787, 0.8961, 0.575], ["O", 0.2975, 0.2165, 0.7242], ["O", 0.7939, 0.8747, 0.9024], ["O", 0.4668, 0.836, 0.5166], ["Lu", 0.1849, 0.5286, 0.9436], ["Lu", 0.9757, 0.5251, 0.7372], ["Mg", 0.4035, 0.0996, 0.8045], ["Lu", 0.5451, 0.334, 0.3014], ["O", 0.225, 0.1043, 0.1617], ["Lu", 0.6486, 0.7897, 0.4918], ["O", 0.7531, 0.5785, 0.2136], ["N", 0.4268, 0.2058, 0.3637], ["Mg", 0.3655, 0.7627, 0.9966], ["O", 0.3716, 0.1625, 0.9717], ["O", 0.0123, 0.3528, 0.6587], ["Mg", 0.9813, 0.0279, 0.9094], ["Mg", 0.7542, 0.7549, 0.2392], ["Lu", 0.4571, 0.8356, 0.2304], ["O", 0.621, 0.2957, 0.8938], ["O", 0.2316, 0.3619, 0.2148], ["Mg", 0.4985, 0.6025, 0.8779], ["O", 0.3276, 0.7087, 0.6704], ["O", 0.0653, 0.6481, 0.8551]]}, "structure_after_r2scan": {"lattice_angstrom": [[11.423, -0.098, 0.229], [-0.098, 11.371, -0.157], [0.229, -0.157, 11.445]], "sites_fractional": [["O", 0.5562, 0.3185, 0.5682], ["O", 0.6311, 0.5652, 0.9808], ["O", 0.4666, 0.4935, 0.2776], ["O", 0.9614, 0.4979, 0.303], ["O", 0.118, 0.592, 0.1206], ["O", 0.3269, 0.8844, 0.3464], ["Mg", 0.5953, 0.0598, 0.6484], ["Mg", 0.8128, 0.0574, 0.5616], ["Mg", 0.69, 0.6016, 0.6946], ["Mg", 0.8591, 0.2384, 0.3103], ["O", 0.042, 0.0516, 0.3652], ["N", 0.6528, 0.0281, 0.4803], ["O", 0.6477, 0.815, 0.1026], ["O", 0.5534, 0.283, 0.1285], ["Lu", 0.1913, 0.7833, 0.7986], ["O", 0.0705, 0.1092, 0.6671], ["Mg", 0.0761, 0.3773, 0.2892], ["Lu", 0.7931, 0.9717, 0.0803], ["Mg", 0.8916, 0.7191, 0.5723], ["Mg", 0.7269, 0.432, 0.9199], ["O", 0.0296, 0.8876, 0.8117], ["Mg", 0.6824, 0.7328, 0.9558], ["Mg", 0.0264, 0.9412, 0.6503], ["Lu", 0.1238, 0.2696, 0.7774], ["Mg", 0.6874, 0.2259, 0.4995], ["Mg", 0.1686, 0.9438, 0.3999], ["Lu", 0.5746, 0.597, 0.1695], ["O", 0.0009, 0.251, 0.1935], ["O", 0.1163, 0.143, 0.9356], ["Lu", 0.2975, 0.7536, 0.491], ["Lu", 0.3797, 0.2562, 0.5593], ["Lu", 0.2464, 0.1994, 0.3245], ["Mg", 0.3376, 0.5425, 0.7215], ["O", 0.8993, 0.7095, 0.0677], ["Mg", 0.8575, 0.2892, 0.6563], ["Mg", 0.9541, 0.2601, 0.022], ["Lu", 0.4472, 0.0172, 0.4371], ["O", 0.3216, 0.6404, 0.8795], ["N", 0.725, 0.1758, 0.685], ["O", 0.4102, 0.9316, 0.0615], ["Mg", 0.7805, 0.8512, 0.7327], ["O", 0.8277, 0.3785, 0.0411], ["Lu", 0.1648, 0.4696, 0.5391], ["N", 0.2155, 0.5956, 0.3997], ["O", 0.8143, 0.9101, 0.262], ["Lu", 0.0638, 0.7835, 0.1253], ["Mg", 0.7144, 0.2285, 0.0735], ["O", 0.5177, 0.7659, 0.8989], ["O", 0.1768, 0.473, 0.7466], ["Mg", 0.9259, 0.8882, 0.3856], ["Lu", 0.2417, 0.0054, 0.9903], ["Lu", 0.4755, 0.828, 0.7188], ["Lu", 0.4712, 0.107, 0.1358], ["O", 0.5953, 0.7321, 0.3132], ["O", 0.7839, 0.4406, 0.7498], ["O", 0.8482, 0.7105, 0.404], ["O", 0.5403, 0.0013, 0.2631], ["Mg", 0.4748, 0.3171, 0.9802], ["O", 0.2007, 0.8214, 0.995], ["O", 0.5239, 0.5126, 0.7411], ["Lu", 0.29, 0.5434, 0.2313], ["Mg", 0.6949, 0.1302, 0.8584], ["O", 0.3374, 0.4187, 0.9874], ["O", 0.8497, 0.6812, 0.7461], ["O", 0.4315, 0.0801, 0.6214], ["Mg", 0.9292, 0.7614, 0.8889], ["Mg", 0.0441, 0.6453, 0.3796], ["Lu", 0.9177, 0.5281, 0.1226], ["Mg", 0.2423, 0.0426, 0.6448], ["O", 0.874, 0.2075, 0.4855], ["O", 0.9977, 0.9625, 0.0739], ["O", 0.1736, 0.8798, 0.5712], ["O", 0.4035, 0.6751, 0.1343], ["Mg", 0.041, 0.0798, 0.1975], ["O", 0.6307, 0.0703, 0.0253], ["Lu", 0.7866, 0.5243, 0.3871], ["O", 0.0678, 0.8083, 0.3117], ["Mg", 0.6985, 0.0271, 0.3119], ["O", 0.8509, 0.1321, 0.9545], ["O", 0.2491, 0.0964, 0.4801], ["Mg", 0.52, 0.4872, 0.5655], ["O", 0.6705, 0.5581, 0.5282], ["O", 0.3504, 0.4464, 0.5698], ["O", 0.0071, 0.5917, 0.5612], ["Mg", 0.5596, 0.9269, 0.9584], ["O", 0.0793, 0.3684, 0.9575], ["Mg", 0.6285, 0.3379, 0.7262], ["O", 0.5512, 0.0047, 0.8053], ["O", 0.1329, 0.313, 0.4358], ["Lu", 0.2209, 0.2758, 0.0465], ["O", 0.2944, 0.9561, 0.8034], ["Mg", 0.047, 0.1735, 0.5049], ["O", 0.7228, 0.3391, 0.3638], ["O", 0.7748, 0.1364, 0.2034], ["N", 0.6427, 0.7734, 0.6655], ["N", 0.878, 0.8972, 0.5742], ["O", 0.2921, 0.2189, 0.728], ["O", 0.7859, 0.87, 0.9052], ["O", 0.4668, 0.8434, 0.5231], ["Lu", 0.181, 0.5313, 0.9424], ["Lu", 0.9714, 0.5291, 0.7346], ["Mg", 0.4023, 0.103, 0.8018], ["Lu", 0.5462, 0.3362, 0.3035], ["O", 0.2243, 0.1071, 0.1596], ["Lu", 0.6535, 0.8142, 0.4861], ["O", 0.7525, 0.5708, 0.2136], ["N", 0.4269, 0.2046, 0.3584], ["Mg", 0.3638, 0.7651, 0.9981], ["O", 0.3753, 0.1658, 0.9728], ["O", 0.0103, 0.3527, 0.6599], ["Mg", 0.987, 0.0289, 0.9074], ["Mg", 0.7619, 0.751, 0.2318], ["Lu", 0.47, 0.8356, 0.2233], ["O", 0.6211, 0.2958, 0.8933], ["O", 0.2315, 0.3608, 0.2154], ["Mg", 0.4867, 0.5878, 0.8945], ["O", 0.3215, 0.707, 0.6673], ["O", 0.0576, 0.6475, 0.8621]]}, "run_times": ["r²SCAN and HSE06 on the channel's crystal in our DFT code (8 atoms): 44 s on 16 vCPUs (Intel Xeon).", "melt, quench and vibrations of the glass with PET-MAD, 6 runs (118 atoms): 1,874 to 3,359 s each on 4 vCPUs (AMD EPYC, Intel Xeon).", "r²SCAN relaxation of the glass in our DFT code, 6 runs (118 atoms): 185 to 870 s each on 16 vCPUs (AMD EPYC, Intel Xeon).", "levels of the glass in our DFT code, once with HSE06 and twice with dielectric-dependent PBE0, 6 runs (118 atoms): 615 to 1,138 s each on 16 vCPUs (AMD EPYC, Intel Xeon).", "melt and quench of the insulator on the channel with PET-MAD, 10 runs (247 atoms): 731 to 3,007 s each on 16 vCPUs (AMD EPYC, Intel Xeon).", "r²SCAN relaxation of the stack in our DFT code, 10 runs (247 atoms): 397 to 1,429 s each on 16 vCPUs (AMD EPYC, Intel Xeon)."]}